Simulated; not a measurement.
{"formula": "CdTe", "space_group": "F-43m", "property": "the electronic and static permittivities, Born charges and optical vibrations at Γ", "method": {"name": "the dielectric response, starting from the crystal as relaxed in r²SCANh", "program": "our DFT code", "run_in": "r²SCANh", "by_quantity": ["birefringence: r²SCANh, of the electrons alone, at long wavelengths; in size", "refractive index: r²SCANh, of the electrons alone, at long wavelengths"], "in_general": "Perturbation theory gives the electronic permittivity and, except in most magnets, the Born charges. Where it can't take the ground state's functional, another stands in. Harmonic vibrations give the ions' part. Against measurements, r²SCAN's electronic permittivity was typically 5% off (HSE06's 2%), at worst 31% high or 66% low, and the top frequency 3%. Across 120 crystals, r²SCAN's static permittivity was typically 4% off below 20, and 21% above. Our DFT code gives the electrons' response and force constants. A repeat uses VASP. Our own scripts take slopes where runs give only forces or Berry phases, impose symmetry and sum rules, find the modes, and apply Gonze and Lee's formulas.", "caveats": ["Our DFT code calculated the response to a field and the vibrations at Γ by perturbation theory in r²SCANh, for the relaxed crystal. The field's k-mesh was a little too coarse. So the response is corrected by two thirds of the change that r²SCAN shows from that mesh to a converged one, since HSE06's electronic permittivity changed by about that share in our tests."]}, "values": {"electronic_permittivity": 7.06, "static_permittivity": 10.2, "refractive_index": 2.657, "birefringence": 0, "lowest_optical_vibration_at_Γ_in_cm⁻¹": 137, "highest_vibration_at_Γ_without_the_longitudinal_shift_in_cm⁻¹": 137, "highest_vibration_at_Γ_with_the_longitudinal_shift_in_cm⁻¹": 164}, "structure": {"cell": {"a": 6.554}, "sites": [["Cd", "4a", 0, 0, 0], ["Te", "4c", 0.25, 0.25, 0.25]], "relaxed_in": "r²SCANh", "starting_structure": "a measured one from the Crystallography Open Database"}, "notes_on_the_results": {"notes": ["Our DFT code calculated the response to a field and the vibrations at Γ by perturbation theory in r²SCANh, for the relaxed crystal. The field's k-mesh was a little too coarse. So the response is corrected by two thirds of the change that r²SCAN shows from that mesh to a converged one, since HSE06's electronic permittivity changed by about that share in our tests. Uncorrected, its mean is 6.95.", "Electronic permittivity ε∞, with the ions held: 7.06. Well below the gap and above the vibrations, the mean gives a refractive index of 2.657.", "Born charges in e, as means over directions: Cd +2.25, Te −2.25.", "Static permittivity, with the ions free and the cell held: 10.2. The ions' part comes from the vibration at 137 cm⁻¹, whose kinetic energy is 53% Cd and 47% Te.", "Optical vibrations at Γ, without the longitudinal shift, in cm⁻¹: 137* (×3). Those marked * are infrared-active. With the field that a long polar wave brings, the highest frequency in any direction is 164 cm⁻¹."]}, "run_times": {"this_calculation": ["Our DFT code, r²SCANh DFPT Γ-point phonons with their ground state (2 atoms, 7×7×7 k-mesh): 95 s on 16 vCPUs (Intel Xeon).", "Our DFT code, r²SCANh single point (2 atoms, 5×5×5 k-mesh): 4 s on 16 vCPUs (Intel Xeon).", "Our DFT code, r²SCANh DFPT permittivity and Born charges with their ground state (2 atoms, 5×5×5 k-mesh): 48 s on 16 vCPUs (Intel Xeon).", "Our DFT code, r²SCANh DFPT permittivity and Born charges with their ground state (2 atoms, 432 k-points): 68 s on 32 vCPUs (Intel Xeon).", "Our DFT code, r²SCAN DFPT permittivity and Born charges with their ground state, 3 runs (2 atoms): from 7 s (5×5×5 k-mesh) to 44 s (7×7×7 k-mesh, 10×10×10 non-uniform k-mesh for the field's response in a reduced basis) on 4 vCPUs (AMD EPYC), summing to 69 s.", "Together these used 80 vCPU-minutes."]}}